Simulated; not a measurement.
{"formula": "Bi3OBr7", "space_group": "P3m1", "property": "band gap", "method": {"name": "HSE06, without phonons or spin–orbit coupling, but for the values that name the coupling", "program": "dft", "known_error": "In our tests on 56 compounds of Tl, Pb or Bi, HSE06 without spin–orbit coupling missed the measured gap by 0.5 eV on average, and was usually too wide."}, "notes": ["HSE06's band edges were sought on its k-mesh, at points where the ground state's bands lie at or near their edges, and where its own levels pointed to a narrower gap. So a place that symmetry doesn't fix is usually taken from those bands, and is only rough.", "The change that spin–orbit coupling makes to the gap is from HSE06 made self-consistent with it.", "In our tests on 16 gaps under 4 eV, HSE06 with the coupling was 0.2 eV narrower than measured on average, and it can be 1 eV narrower in an ionic crystal.", "Coordinates of k are in the reciprocal axes of the conventional cell."], "values": {"band_gap_eV": 2.75, "gap_type": "indirect", "valence_top_at": "H", "conduction_bottom_at": "near k = (0, 0, 0.14)", "least_direct_gap_eV": 3.05, "least_direct_gap_at": "Γ", "band_gap_with_spin_orbit_eV": 2.12, "least_direct_gap_with_spin_orbit_eV": 2.39}, "structure": {"cell": {"a": 7.972, "c": 6.405}, "sites": [["Bi", "3d", 0.1545, 0.8455, 0], ["O", "1a", 0, 0, 0.1114], ["Br", "1b", "1/3", "2/3", 0.726], ["Br", "3d", 0.5059, 0.4941, 0.2513], ["Br", "3d", 0.8312, 0.1688, 0.7199]], "relaxed_in": "r²SCAN+rVV10", "starting_structure": "a calculated one from the Alexandria database"}, "ground_state": {"method": "r²SCAN+rVV10", "program": "dft", "energy_above_hull_meV_per_atom": 87, "band_gap_eV": 2.29, "band_gap_with_spin_orbit_eV": 1.72, "magnetic_order": "none"}, "run_times": {"this_property": ["HSE06 single point with band energies, 2 runs (11 atoms): 17 s (18 k-points, bands at 2 k-points) and 21 s (36 k-points, bands at 3 k-points) on 16 vCPUs (AMD EPYC).", "HSE06+SOC single point with band energies (11 atoms, 18 k-points, bands at 2 k-points): 4.3 min on 16 vCPUs (Intel Xeon).", "Together these used 79 vCPU-minutes."]}}